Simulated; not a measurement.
{"formula": "CrTa2Te6", "space_group": "C2/m", "property": "orbital make-up of the electronic states", "method": {"name": "r²SCAN+rVV10, with Löwdin's projections of the states", "program": "our DFT code", "known_error": "In our tests on 61 crystals, our DFT code and VASP agreed within 0.05 eV on a centre and 1 point on a share nine times in ten, but another choice of orbitals often changes a share by 10 to 60% of itself, and typically moves a centre by 0.1 eV, or by 0.3 for an early metal's d and 0.7 for a metal's p."}, "notes": ["Our DFT code projects the states on free atoms' orbitals, made orthogonal by Löwdin's method, and our own script averages over energy, so counts and shares are approximate.", "A shell's centre is the mean energy of the middle 80% of its filled states, over all its element's atoms, and its marks are the means around their 10% and 90% points. Its count includes its share of the bonds, so a formally empty shell has one too.", "Energies are from the Fermi level, and states are counted down to −17 eV. A shell may have gaps between its marks, so its centre is a mean and needn't be a level. Weight in a distant band can pull a mark far out, and the centre too.", "Densities of states are of both spins, and are converged to about 5%, except beside narrow peaks and in dips. Those at the Fermi level are averaged over about 0.1 eV, so beside a steep edge they take in its tail.", "The rest of the states lies in shells that aren't named, such as most elements' outer s, or in no orbital, as between the atoms. Most metals' empty p shells aren't projected on, so their neighbours' counts and shares take in part of that weight.", "These states are calculated without spin–orbit coupling, which would split Ta 5d and Te 5p.", "The remaining notes are on the crystal's structure and ground state.", "r²SCAN+rVV10 can give a metal moments that are too large, or that the real one lacks, and can choose the wrong order."], "caution": "The crystal's structure or ground state is in some doubt; see the notes after the results.", "structure": {"cell": {"a": 14.792, "b": 3.736, "c": 18.824, "beta": 109.85}, "sites": [["Cr", "4i", 0.0015, 0, 0.755], ["Ta", "4i", 0.3116, 0, 0.5698], ["Ta", "4i", 0.3375, 0, 0.0879], ["Te", "4i", 0.02, 0, 0.9038], ["Te", "4i", 0.0351, 0, 0.3963], ["Te", "4i", 0.3085, 0, 0.9301], ["Te", "4i", 0.3251, 0, 0.4267], ["Te", "4i", 0.3608, 0, 0.2371], ["Te", "4i", 0.3613, 0, 0.7314]], "relaxed_in": "r²SCAN+rVV10", "starting_structure": "a calculated one from the Alexandria database"}, "values": {"filled_shells": {"Cr 3d": {"electrons_per_atom": 4.9, "centre_eV": -2.18, "lower_mark_eV": -4.4, "upper_mark_eV": -1.0}, "Ta 5d": {"electrons_per_atom": 4.0, "centre_eV": -2.76, "lower_mark_eV": null, "upper_mark_eV": -0.4}, "Te 5s": {"electrons_per_atom": 1.8, "centre_eV": -11.41, "lower_mark_eV": -12.4, "upper_mark_eV": -7.6}, "Te 5p": {"electrons_per_atom": 4.2, "centre_eV": -3.04, "lower_mark_eV": -5.1, "upper_mark_eV": -1.1}}, "states_at_the_fermi_level_per_eV_per_atom": 0.35, "mean_states_per_eV_per_atom_in_ranges_from_the_fermi_level": {"−1.5 to 0 eV": 0.59, "−0.3 to 0 eV": 0.41, "0 to 0.3 eV": 0.41, "0 to 1.5 eV": 0.53}, "shares_at_the_fermi_level_percent": {"Ta 5d": 49, "Te 5p": 41, "Cr 3d": 5, "Te 5s": 2, "the rest": 3}, "states_at_the_fermi_level_per_eV_per_atom_of_its_element": {"Cr 3d": 0.16, "Ta 5d": 0.77, "Te 5s": 0.008, "Te 5p": 0.21}}, "ground_state": {"method": "r²SCAN+rVV10", "program": "our DFT code", "energy_above_hull_meV_per_atom": 27, "magnetic_order": "antiferromagnetic", "kind_of_order_is_decided_in_this_method": false}, "notes_on_the_results": {"notes": ["Part of Ta 5d lies far down, among the s bands, which pull its lower mark down to −7.4 eV, so that isn't given as a value.", "Within 1.5 eV of the Fermi level the density of states, per eV and atom and averaged over about 0.1 eV, is highest (0.94) at −1.35 eV. Within 1.5 eV of the Fermi level it is lowest (0.35) at the Fermi level.", "The remaining notes are on the crystal's structure and ground state.", "The crystal's relaxation began in space group C2/m with 9 atoms in the primitive cell, and didn't keep that symmetry.", "The magnetic order is undecided, since the lowest states are too close to rank with confidence."]}, "run_times": {"this_property": ["Our DFT code, r²SCAN+rVV10 single point with density of states, 2 runs (36 atoms, 972-point k-mesh for the density of states, spin-polarised): 30 min (300 k-points) and 42 min (675 k-points) on 32 vCPUs (Intel Xeon)."]}}